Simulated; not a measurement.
{"material": "TiGe₂ on AlP(001)", "family": "semiconductors under one contact", "design": {"semiconductor": "AlP", "face": "(001)", "contact": "TiGe2"}, "name": "TiGe₂ on AlP(001)", "semiconductor": "AlP", "semiconductor_face": "(001)", "contact": "TiGe2", "contact_structure": "C54", "contact_space_group": "Fddd", "spin": "none, so any magnetic order is left out", "terminating_element": null, "segregated_element": null, "method": "Periodic cells of alternating semiconductor and contact, each with two interfaces and its own orientation of the contact, which takes the strain. The learned potential PET-MAD chose each cell's endings and arrangement. Our DFT code then relaxed all but the semiconductor's middle in r²SCAN (PAW, 480 eV). A barrier joins r²SCAN's Fermi level to the bulk's HSE06 band edges through the electrostatic potential in that middle, with spin–orbit coupling in the valence edge. It and the interface energy are means of the cell's two interfaces. The interface energy is against the bulk semiconductor and the strained contact, whose strain energy is the learned potential's, at the chemical potentials given, which are in the middle of any range that is left free, and against the pure element for any added atoms. That with no reservoir has each cell at the potentials that favour it least, of those that the two crystals allow. A relaxation has settled once its forces are under 0.12 eV/Å and the next step promises under 0.03 eV, or once they are under 0.35 eV/Å and two steps have gained under 0.03 eV.", "check_against_measurements": {"summary": "The calculated electron barriers were compared with 84 published values, for cleanly laid metals and a few silicides on 16 semiconductors, and their difference between two semiconductors under one contact was 0.42 eV off (root mean square), or 0.38 eV without two partly finished cases. Diamond, SiC, GaN and ZnO were then set aside, as their barriers had been 0.6 to 1.2 eV off in separate checks of changing the contact, and on the other eleven it was 0.30 eV off, against 0.58 eV for predicting none, with barriers that were 0.16 eV too low on average, and nearly 0.4 eV on ZnS, ZnTe and CdTe. The difference between two contacts on one III–V crystal was worse than predicting none, and so was that between two nitrides or other such compounds on Si or Ge. On Ge, counting a later comparison, six of the seven contacts that were calculated under 0.35 eV measure 0.49 to 0.60. The ordered alloys, InAs, GaSb, AlSb, AlP, BP, BAs, BeTe, CdSe, the polar faces of CdS, compound contacts on any of these but Si and Ge, hole barriers, interface energies and the effect of changing the face are unchecked.", "properties": {"electron barrier": {"bar": "missed, with an error in a change of 0.42 eV, against a bar of 0.40 and 1.50 for predicting no change, once two partly finished cases are counted", "least_change_taken_as_resolved": "0.45 eV"}}, "failed": {"a barrier's change between two contacts on one III–V crystal": "an error in a change of 0.22 eV, against a bar of 0.40 and 0.17 for predicting no change", "a barrier's change between two nitrides or other such compounds on Si or Ge": "an error in a change of 0.36 eV, against a bar of 0.40 and 0.26 for predicting no change"}}, "notes": ["every interface is clean and at 0 K; the search lets the outer 3 to 4 Å of each crystal mix, which for a reactive metal can take up most or all of the contact, as that may be only 11 Å thick", "the search is short and can miss the lowest arrangement, and the barriers have no image lowering or band bending", "the k-mesh is shifted to leave out the zone's centre, so states at a band's very edge aren't sampled; a negative barrier means that the Fermi level lies in the band, and its size is rough", "VASP supplied the band edges' small steps from the k-mesh to the true extrema, and the spin–orbit shift"], "caution": "Some of these results are doubtful; see the notes after them.", "electron_barrier_eV": 0.44, "hole_barrier_eV": 1.82, "hse06_band_gap_eV": 2.26, "interface_energy_J_per_m2": 1.13, "interface_energy_with_no_reservoir_J_per_m2": 1.9, "values_are": "means over the cells", "cells_without_a_result": 0, "barrier_standard_error_eV": 0.1, "barrier_standard_error_is": "from the 0.14 eV by which such a contact's cells usually scatter", "chemical_potentials_against_the_elements_eV": {"Al": -0.75, "P": -0.75, "Ti": -0.6, "Ge": -0.3}, "cells": [{"contact_face": "(100)", "contact_strains_percent": [0.4, -1.1], "area_angstrom2": 74.9, "formula": "Al40Ge40P45Ti25", "electron_barrier_eV": 0.41, "hole_barrier_eV": 1.85, "interface_energy_J_per_m2": 1.23, "rough_electron_barriers_at_the_semiconductors_upper_and_lower_faces_from_the_field_in_its_middle_eV": [0.55, 0.27], "k_mesh": [4, 4, 1], "largest_force_eV_per_angstrom": 0.099, "relaxation_settled": true, "thickest_mixed_layer_angstrom": 0.0, "contact_atoms": 65, "contact_atoms_over_3.6_angstrom_from_the_semiconductors": 44, "structure_from_the_learned_potential": {"lattice_angstrom": [[3.869, 7.738, 0.0], [-7.738, 3.869, 0.0], [-3.616, -2.639, 37.571]], "species": ["Ge", "Ti", "Ti", "Ge", "Ge", "Ge", "Ge", "Ge", "Ti", "Ti", "Ge", "Ge", "Ge", "Ti", "Ti", "Ge", "Ti", "P", "Ti", "P", "P", "P", "P", "Al", "Al", "Al", "Al", "Al", "P", "P", "P", "P", "P", "Al", "Al", "Al", "Al", "Al", "P", "P", "P", "P", "P", "Al", "Al", "Al", "Al", "Al", "P", "P", "P", "P", "P", "Al", "Al", "Al", "Al", "Al", "P", "P", "P", "P", "P", "Al", "Al", "Al", "Al", "Al", "P", "P", "P", "P", "P", "Al", "Al", "Al", "Al", "Al", "P", "P", "P", "P", "P", "Al", "Al", "Al", "Al", "Al", "P", "P", "P", "P", "P", "Al", "Al", "Al", "Al", "Al", "P", "P", "P", "P", "P", "Ti", "Ge", "Ti", "Ti", "Ge", "Ge", "Ti", "Ge", "Ge", "Ti", "Ge", "Ge", "Ge", "Ti", "Ge", "Ti", "Ge", "Ge", "Ge", "Ge", "Ge", "Ti", "Ti", "Ti", "Ti", "Ge", "Ge", "Ge", "Ge", "Ge", "Ge", "Ge", "Ge", "Ti", "Ti", "Ti", "Ti", "Ge", "Ge", "Ge", "Ge", "Ge", "Ge", "Ge", "Ge", "Ti", "Ti"], "cartesian_positions_angstrom": [[-1.182, 3.549, -14.41], [-5.695, 4.188, -14.393], [0.116, 6.169, -14.342], [-4.501, 6.708, -14.251], [1.347, 8.729, -14.209], [-2.924, 9.481, -14.018], [0.581, 1.981, -13.128], [1.744, 4.687, -13.054], [-2.836, 5.177, -13.074], [3.013, 7.156, -12.966], [-1.524, 7.534, -12.874], [-4.019, 2.836, -12.952], [-0.639, 4.622, -11.979], [-3.814, 7.993, -11.894], [-1.663, 2.204, -11.814], [0.666, 7.513, -11.578], [-6.273, 4.24, -11.405], [-4.158, 5.857, -10.587], [1.294, 3.493, -10.757], [-3.838, 9.996, -10.477], [0.079, 9.634, -10.412], [0.088, 5.782, -10.01], [-0.032, 1.696, -9.926], [-1.919, 9.661, -9.055], [-2.125, 5.823, -9.03], [2.148, 5.927, -8.854], [-2.031, 1.926, -8.759], [-5.722, 5.693, -8.705], [-5.751, 7.77, -7.562], [-1.979, 7.749, -7.635], [-1.964, 3.942, -7.559], [-5.749, 3.738, -7.481], [1.904, 7.745, -7.419], [-0.074, 7.726, -6.15], [-3.831, 3.864, -6.115], [-3.836, 7.745, -6.153], [0.014, -0.001, -6.125], [-0.002, 3.888, -6.185], [0.0, 9.673, -4.788], [-3.869, 5.804, -4.788], [-3.869, 9.673, -4.788], [0.0, 1.935, -4.788], [0.0, 5.804, -4.788], [1.935, 5.804, -3.42], [-1.935, 1.935, -3.42], [-1.935, 5.804, -3.42], [-1.935, 9.673, -3.42], [-5.804, 5.804, -3.42], [1.935, 7.738, -2.052], [-1.935, 3.869, -2.052], [-1.935, 7.738, -2.052], [-5.804, 3.869, -2.052], [1.935, 3.869, -2.052], [-3.869, 7.738, -0.684], [0.0, 0.0, -0.684], [0.0, 3.869, -0.684], [0.0, 7.738, -0.684], [-3.869, 3.869, -0.684], [-3.869, 9.673, 0.684], [0.0, 1.935, 0.684], [0.0, 5.804, 0.684], [-3.869, 1.935, 0.684], [-3.869, 5.804, 0.684], [-1.935, 5.804, 2.052], [-1.935, 9.673, 2.052], [-5.804, 5.804, 2.052], [1.935, 5.804, 2.052], [-1.935, 1.935, 2.052], [-1.935, 7.738, 3.42], [-5.804, 3.869, 3.42], [1.935, 3.869, 3.42], [1.935, 7.738, 3.42], [-1.935, 3.869, 3.42], [0.0, 3.869, 4.788], [0.0, 7.738, 4.788], [-3.869, 3.869, 4.788], [-3.869, 7.738, 4.788], [0.0, 0.0, 4.788], [0.009, 5.814, 6.185], [-3.864, 1.917, 6.166], [-3.882, 5.811, 6.138], [-3.888, 9.677, 6.176], [0.015, 1.929, 6.17], [-1.966, 5.814, 7.491], [-1.941, 9.642, 7.509], [-1.921, 1.903, 7.522], [-5.784, 5.844, 7.528], [1.935, 5.805, 7.584], [-1.912, 3.87, 8.804], [-5.712, 3.864, 8.83], [-2.077, 7.716, 8.926], [-5.779, 7.745, 8.969], [1.934, 7.752, 9.006], [-7.562, 3.862, 10.214], [-3.784, 3.752, 10.188], [-0.046, 3.897, 10.213], [-0.162, 7.709, 10.216], [-3.927, 7.803, 10.473], [-0.176, 1.922, 11.484], [-0.172, 9.59, 11.636], [-3.858, 5.668, 11.673], [0.131, 5.794, 11.707], [-3.833, 9.878, 11.821], [1.84, 8.026, 12.079], [-1.964, 6.181, 12.966], [-3.372, 3.623, 13.129], [2.078, 5.313, 13.266], [1.126, 2.826, 13.248], [-1.485, 2.015, 13.988], [-2.567, 10.082, 14.188], [-5.329, 4.777, 14.295], [0.64, 7.182, 14.338], [-0.566, 4.579, 14.443], [-3.855, 7.755, 14.455], [-0.201, 9.699, 15.287], [2.966, 6.999, 15.341], [-1.619, 7.307, 15.605], [-2.895, 4.823, 15.547], [0.418, 1.636, 15.726], [1.633, 4.141, 15.752], [0.086, 5.84, 16.911], [-5.686, 3.769, 16.797], [-1.347, 3.113, 16.833], [-3.231, 9.006, 16.809], [-4.476, 6.377, 16.911], [1.336, 8.34, 16.945], [-3.518, 3.489, 18.169], [2.306, 5.434, 18.202], [0.979, 2.876, 18.179], [-0.93, 8.716, 18.1], [-0.256, 0.213, 18.101], [-2.236, 6.013, 18.162], [-1.856, 1.92, 19.433], [-3.801, 7.715, 19.418], [0.654, 7.029, 19.447], [-5.157, 5.052, 19.428], [-2.541, 10.251, 19.43], [-0.602, 4.479, 19.46], [-1.575, 7.36, 20.723], [0.361, 1.553, 20.73], [2.963, 6.756, 20.703], [-2.844, 4.806, 20.74], [1.632, 4.085, 20.742], [-4.162, 2.22, 20.702], [0.02, 5.755, 22.009], [-5.774, 3.901, 22.059], [-1.195, 3.157, 22.032], [-3.207, 8.926, 21.98], [-4.469, 6.395, 22.016], [1.336, 8.34, 21.957]]}, "structure_relaxed_in_r2scan": {"lattice_angstrom": [[3.869, 7.738, 0.0], [-7.738, 3.869, 0.0], [-3.619, -2.643, 37.52]], "species": ["Ge", "Ti", "Ti", "Ge", "Ge", "Ge", "Ge", "Ge", "Ti", "Ti", "Ge", "Ge", "Ge", "Ti", "Ti", "Ge", "Ti", "P", "Ti", "P", "P", "P", "P", "Al", "Al", "Al", "Al", "Al", "P", "P", "P", "P", "P", "Al", "Al", "Al", "Al", "Al", "P", "P", "P", "P", "P", "Al", "Al", "Al", "Al", "Al", "P", "P", "P", "P", "P", "Al", "Al", "Al", "Al", "Al", "P", "P", "P", "P", "P", "Al", "Al", "Al", "Al", "Al", "P", "P", "P", "P", "P", "Al", "Al", "Al", "Al", "Al", "P", "P", "P", "P", "P", "Al", "Al", "Al", "Al", "Al", "P", "P", "P", "P", "P", "Al", "Al", "Al", "Al", "Al", "P", "P", "P", "P", "P", "Ti", "Ge", "Ti", "Ti", "Ge", "Ge", "Ti", "Ge", "Ge", "Ti", "Ge", "Ge", "Ge", "Ti", "Ge", "Ti", "Ge", "Ge", "Ge", "Ge", "Ge", "Ti", "Ti", "Ti", "Ti", "Ge", "Ge", "Ge", "Ge", "Ge", "Ge", "Ge", "Ge", "Ti", "Ti", "Ti", "Ti", "Ge", "Ge", "Ge", "Ge", "Ge", "Ge", "Ge", "Ge", "Ti", "Ti"], "cartesian_positions_angstrom": [[-1.179, 3.534, -14.365], [-5.696, 4.189, -14.366], [0.113, 6.146, -14.343], [-4.47, 6.73, -14.24], [1.35, 8.705, -14.192], [-2.965, 9.47, -14.052], [0.598, 1.981, -13.091], [1.755, 4.674, -13.021], [-2.83, 5.182, -13.054], [3.004, 7.148, -12.963], [-1.513, 7.565, -12.896], [-4.027, 2.831, -12.932], [-0.647, 4.623, -11.944], [-3.795, 7.96, -11.886], [-1.656, 2.207, -11.786], [0.66, 7.55, -11.572], [-6.186, 4.282, -11.379], [-4.125, 5.847, -10.555], [1.278, 3.5, -10.69], [-3.827, 9.97, -10.474], [0.057, 9.675, -10.397], [0.061, 5.824, -10.0], [-0.03, 1.636, -9.903], [-1.928, 9.656, -9.063], [-2.145, 5.823, -9.024], [2.143, 5.938, -8.876], [-2.04, 1.945, -8.791], [-5.757, 5.676, -8.714], [-5.763, 7.77, -7.583], [-1.985, 7.748, -7.624], [-1.967, 3.939, -7.555], [-5.747, 3.734, -7.474], [1.903, 7.759, -7.43], [-0.074, 7.724, -6.167], [-3.834, 3.859, -6.125], [-3.852, 7.745, -6.173], [0.014, 0.002, -6.143], [0.0, 3.889, -6.204], [0.0, 9.673, -4.788], [-3.869, 5.804, -4.788], [-3.869, 9.673, -4.788], [0.0, 1.935, -4.788], [0.0, 5.804, -4.788], [1.935, 5.804, -3.42], [-1.935, 1.935, -3.42], [-1.935, 5.804, -3.42], [-1.935, 9.673, -3.42], [-5.804, 5.804, -3.42], [1.935, 7.738, -2.052], [-1.935, 3.869, -2.052], [-1.935, 7.738, -2.052], [-5.804, 3.869, -2.052], [1.935, 3.869, -2.052], [-3.869, 7.738, -0.684], [0.0, 0.0, -0.684], [0.0, 3.869, -0.684], [0.0, 7.738, -0.684], [-3.869, 3.869, -0.684], [-3.869, 9.673, 0.684], [0.0, 1.935, 0.684], [0.0, 5.804, 0.684], [-3.869, 1.935, 0.684], [-3.869, 5.804, 0.684], [-1.935, 5.804, 2.052], [-1.935, 9.673, 2.052], [-5.804, 5.804, 2.052], [1.935, 5.804, 2.052], [-1.935, 1.935, 2.052], [-1.935, 7.738, 3.42], [-5.804, 3.869, 3.42], [1.935, 3.869, 3.42], [1.935, 7.738, 3.42], [-1.935, 3.869, 3.42], [0.0, 3.869, 4.788], [0.0, 7.738, 4.788], [-3.869, 3.869, 4.788], [-3.869, 7.738, 4.788], [0.0, 0.0, 4.788], [0.017, 5.816, 6.177], [-3.859, 1.919, 6.158], [-3.88, 5.813, 6.13], [-3.886, 9.679, 6.168], [0.023, 1.93, 6.156], [-1.962, 5.828, 7.496], [-1.936, 9.656, 7.517], [-1.909, 1.908, 7.523], [-5.78, 5.848, 7.54], [1.942, 5.812, 7.598], [-1.897, 3.88, 8.789], [-5.697, 3.873, 8.833], [-2.082, 7.731, 8.917], [-5.77, 7.749, 8.97], [1.953, 7.764, 8.989], [-7.547, 3.889, 10.23], [-3.754, 3.76, 10.193], [-0.04, 3.917, 10.225], [-0.157, 7.729, 10.197], [-3.925, 7.802, 10.501], [-0.174, 1.951, 11.502], [-0.124, 9.605, 11.609], [-3.785, 5.663, 11.662], [0.171, 5.836, 11.674], [-3.825, 9.887, 11.822], [1.85, 8.024, 12.072], [-1.886, 6.112, 12.967], [-3.395, 3.643, 13.149], [2.069, 5.312, 13.276], [1.123, 2.835, 13.276], [-1.574, 1.989, 14.031], [-2.594, 10.078, 14.196], [-5.353, 4.78, 14.316], [0.637, 7.161, 14.352], [-0.58, 4.507, 14.502], [-3.868, 7.723, 14.468], [-0.234, 9.689, 15.293], [2.962, 6.992, 15.328], [-1.632, 7.298, 15.605], [-2.914, 4.77, 15.588], [0.394, 1.62, 15.737], [1.635, 4.157, 15.769], [0.056, 5.816, 16.917], [-5.69, 3.743, 16.814], [-1.352, 3.114, 16.84], [-3.262, 9.018, 16.817], [-4.496, 6.35, 16.877], [1.339, 8.325, 16.933], [-3.519, 3.494, 18.191], [2.28, 5.427, 18.223], [0.974, 2.854, 18.181], [-0.95, 8.709, 18.063], [-0.263, 0.2, 18.091], [-2.244, 6.053, 18.159], [-1.861, 1.903, 19.415], [-3.823, 7.705, 19.42], [0.643, 7.05, 19.429], [-5.162, 5.056, 19.416], [-2.55, 10.248, 19.453], [-0.611, 4.477, 19.438], [-1.587, 7.362, 20.694], [0.358, 1.534, 20.699], [2.935, 6.745, 20.689], [-2.873, 4.777, 20.711], [1.626, 4.1, 20.735], [-4.153, 2.215, 20.669], [0.008, 5.768, 21.994], [-5.794, 3.846, 22.005], [-1.17, 3.186, 22.0], [-3.214, 8.92, 21.954], [-4.483, 6.386, 22.023], [1.341, 8.359, 21.959]]}}, {"contact_face": "(111)", "contact_strains_percent": [-2.5, -5.6], "area_angstrom2": 89.8, "formula": "Al48Ge50P53Ti34", "electron_barrier_eV": 0.47, "hole_barrier_eV": 1.79, "interface_energy_J_per_m2": 1.04, "rough_electron_barriers_at_the_semiconductors_upper_and_lower_faces_from_the_field_in_its_middle_eV": [0.6, 0.35], "depth_of_the_deepest_atom_whose_bonding_differs_from_the_bulks_angstrom": 4.0, "k_mesh": [4, 2, 1], "largest_force_eV_per_angstrom": 0.073, "relaxation_settled": true, "thickest_mixed_layer_angstrom": 1.6, "contact_atoms": 84, "contact_atoms_over_3.6_angstrom_from_the_semiconductors": 51, "structure_from_the_learned_potential": {"lattice_angstrom": [[7.738, 0.0, 0.0], [0.0, 11.608, 0.0], [0.399, -5.168, 37.288]], "species": ["Ge", "Ge", "Ge", "Ge", "Ge", "Ge", "Ge", "Ge", "Ge", "Ge", "Ge", "Ti", "Ti", "Ti", "Ti", "Ge", "Ti", "Ti", "Ti", "Ti", "Ge", "P", "P", "P", "Ge", "P", "P", "Ti", "Al", "Al", "Al", "Al", "Al", "Al", "P", "P", "P", "P", "P", "P", "Al", "Al", "Al", "Al", "Al", "Al", "P", "P", "P", "P", "P", "P", "Al", "Al", "Al", "Al", "Al", "Al", "P", "P", "P", "P", "P", "P", "Al", "Al", "Al", "Al", "Al", "Al", "P", "P", "P", "P", "P", "P", "Al", "Al", "Al", "Al", "Al", "Al", "P", "P", "P", "P", "P", "P", "Al", "Al", "Al", "Al", "Al", "Al", "P", "P", "P", "P", "P", "P", "Al", "Al", "Al", "Al", "Al", "Al", "P", "P", "P", "P", "P", "P", "Al", "Al", "Al", "Al", "Al", "Al", "Ti", "P", "P", "P", "P", "P", "P", "Ti", "Ti", "Ti", "Ti", "Ti", "Ti", "Ti", "Ti", "Ge", "Ge", "Ge", "Ge", "Ge", "Ge", "Ge", "Ge", "Ge", "Ge", "Ge", "Ge", "Ge", "Ge", "Ge", "Ge", "Ti", "Ti", "Ti", "Ti", "Ti", "Ti", "Ti", "Ti", "Ge", "Ge", "Ge", "Ge", "Ge", "Ge", "Ge", "Ge", "Ge", "Ge", "Ge", "Ge", "Ge", "Ge", "Ge", "Ge", "Ti", "Ti", "Ti", "Ti", "Ti", "Ti", "Ti", "Ti", "Ge", "Ge", "Ge", "Ge"], "cartesian_positions_angstrom": [[7.13, 9.991, -14.255], [3.063, 7.118, -14.254], [7.136, 4.145, -14.205], [3.159, 1.209, -14.189], [5.562, 8.011, -13.958], [1.709, 4.989, -13.764], [5.593, 2.015, -13.636], [1.716, 10.61, -13.614], [4.942, 5.161, -13.022], [4.832, 11.127, -12.809], [0.993, 2.345, -12.738], [7.23, 6.271, -12.665], [3.373, 3.23, -12.65], [3.424, 8.956, -12.522], [7.298, 0.236, -12.41], [1.01, 8.221, -11.849], [6.179, 9.159, -11.73], [2.512, 6.037, -11.626], [6.378, 3.304, -11.542], [2.375, 0.284, -11.522], [4.998, 6.993, -11.377], [0.102, 5.179, -10.548], [0.239, 10.142, -10.487], [4.031, 4.257, -10.483], [4.054, 1.886, -10.403], [0.043, 1.646, -10.308], [3.847, 10.042, -10.29], [3.765, 7.741, -9.409], [5.838, 5.54, -9.234], [1.929, 5.656, -9.03], [5.928, 9.808, -8.965], [1.969, 1.928, -8.898], [1.92, 9.854, -8.836], [5.946, 1.882, -8.79], [5.738, 7.704, -7.71], [1.885, 7.748, -7.626], [1.945, 3.853, -7.521], [5.855, 3.876, -7.501], [5.83, -0.03, -7.457], [1.949, 0.072, -7.42], [3.89, 0.003, -6.111], [3.9, 3.861, -6.169], [3.855, 7.742, -6.159], [0.013, 0.008, -6.103], [0.023, 3.865, -6.144], [-0.07, 7.735, -6.193], [3.869, 1.935, -4.788], [3.869, 5.804, -4.788], [3.869, 9.673, -4.788], [0.0, 1.935, -4.788], [0.0, 5.804, -4.788], [0.0, 9.673, -4.788], [5.804, 9.673, -3.42], [5.804, 1.935, -3.42], [5.804, 5.804, -3.42], [1.935, 9.673, -3.42], [1.935, 1.935, -3.42], [1.935, 5.804, -3.42], [5.804, 11.608, -2.052], [5.804, 3.869, -2.052], [5.804, 7.738, -2.052], [1.935, 11.608, -2.052], [1.935, 3.869, -2.052], [1.935, 7.738, -2.052], [0.0, 7.738, -0.684], [0.0, 0.0, -0.684], [0.0, 3.869, -0.684], [3.869, 7.738, -0.684], [3.869, 0.0, -0.684], [3.869, 3.869, -0.684], [0.0, 9.673, 0.684], [0.0, 1.935, 0.684], [0.0, 5.804, 0.684], [3.869, 9.673, 0.684], [3.869, 1.935, 0.684], [3.869, 5.804, 0.684], [1.935, 5.804, 2.052], [1.935, 9.673, 2.052], [1.935, 1.935, 2.052], [5.804, 5.804, 2.052], [5.804, 9.673, 2.052], [5.804, 1.935, 2.052], [1.935, 7.738, 3.42], [1.935, 11.608, 3.42], [1.935, 3.869, 3.42], [5.804, 7.738, 3.42], [5.804, 11.608, 3.42], [5.804, 3.869, 3.42], [3.869, 3.869, 4.788], [3.869, 7.738, 4.788], [3.869, 0.0, 4.788], [7.738, 3.869, 4.788], [7.738, 7.738, 4.788], [7.738, 0.0, 4.788], [3.853, 5.829, 6.154], [3.887, 9.668, 6.194], [3.851, 1.921, 6.143], [7.738, 5.814, 6.168], [7.743, 9.68, 6.182], [7.755, 1.911, 6.174], [5.784, 1.922, 7.478], [5.784, 5.814, 7.502], [1.935, 5.839, 7.522], [1.954, 1.866, 7.542], [1.939, 9.699, 7.539], [5.825, 9.695, 7.571], [1.934, 3.862, 8.806], [5.734, 3.858, 8.811], [5.757, 0.051, 8.899], [5.861, 7.721, 8.904], [1.883, 7.776, 9.01], [2.059, 11.568, 9.07], [7.714, 3.95, 10.07], [7.688, 0.204, 10.19], [3.807, 3.767, 10.195], [3.965, 7.565, 10.268], [7.614, 7.61, 10.507], [4.159, 11.488, 10.694], [1.952, 9.614, 10.801], [3.729, 5.649, 11.571], [7.422, 9.849, 11.568], [7.557, 2.191, 11.571], [3.682, 1.988, 11.759], [7.403, 5.493, 11.811], [3.112, 8.409, 12.499], [5.448, 3.737, 12.692], [1.577, 0.888, 12.731], [5.284, 9.52, 12.777], [1.639, 6.509, 12.913], [0.606, 3.774, 13.603], [4.462, 6.677, 13.739], [4.562, 0.815, 13.72], [0.746, 9.41, 13.773], [2.982, 10.523, 13.772], [6.845, 7.525, 13.832], [3.036, 4.518, 13.99], [6.892, 1.72, 14.004], [6.215, 10.674, 14.839], [2.284, 1.986, 14.872], [6.136, 4.88, 14.865], [2.297, 7.647, 15.13], [0.814, 11.456, 15.331], [4.678, 2.76, 15.373], [0.767, 5.613, 15.42], [4.695, 8.598, 15.438], [7.647, 2.771, 16.316], [3.821, 11.463, 16.307], [7.636, 8.558, 16.289], [3.776, 5.645, 16.314], [6.109, 0.828, 16.79], [2.221, 9.57, 16.78], [6.093, 6.626, 16.793], [2.223, 3.718, 16.788], [1.429, 6.686, 17.679], [5.304, 3.799, 17.656], [1.429, 0.893, 17.632], [5.301, 9.595, 17.7], [7.63, 4.729, 18.05], [3.77, 1.825, 18.016], [7.64, 10.528, 18.023], [3.761, 7.633, 18.058], [6.83, 1.905, 19.005], [2.952, 10.617, 18.999], [6.835, 7.707, 19.008], [2.957, 4.797, 19.004], [1.456, 2.746, 19.415], [5.33, 11.475, 19.415], [1.453, 8.575, 19.428], [5.32, 5.67, 19.434], [0.653, 11.574, 20.446], [4.543, 8.618, 20.403], [0.645, 5.775, 20.404], [4.522, 2.847, 20.386], [6.87, 9.581, 20.784], [2.987, 6.683, 20.756], [6.856, 3.798, 20.74], [2.997, 0.878, 20.736], [2.192, 3.881, 21.575], [6.06, 0.928, 21.633], [2.189, 9.623, 21.651], [6.072, 6.75, 21.662], [0.644, 1.957, 22.145], [4.488, 10.597, 22.029], [0.634, 7.702, 22.189], [4.493, 4.845, 22.131]]}, "structure_relaxed_in_r2scan": {"lattice_angstrom": [[7.738, 0.0, 0.0], [0.0, 11.608, 0.0], [0.544, -5.123, 37.305]], "species": ["Ge", "Ge", "Ge", "Ge", "Ge", "Ge", "Ge", "Ge", "Ge", "Ge", "Ge", "Ti", "Ti", "Ti", "Ti", "Ge", "Ti", "Ti", "Ti", "Ti", "Ge", "P", "P", "P", "Ge", "P", "P", "Ti", "Al", "Al", "Al", "Al", "Al", "Al", "P", "P", "P", "P", "P", "P", "Al", "Al", "Al", "Al", "Al", "Al", "P", "P", "P", "P", "P", "P", "Al", "Al", "Al", "Al", "Al", "Al", "P", "P", "P", "P", "P", "P", "Al", "Al", "Al", "Al", "Al", "Al", "P", "P", "P", "P", "P", "P", "Al", "Al", "Al", "Al", "Al", "Al", "P", "P", "P", "P", "P", "P", "Al", "Al", "Al", "Al", "Al", "Al", "P", "P", "P", "P", "P", "P", "Al", "Al", "Al", "Al", "Al", "Al", "P", "P", "P", "P", "P", "P", "Al", "Al", "Al", "Al", "Al", "Al", "Ti", "P", "P", "P", "P", "P", "P", "Ti", "Ti", "Ti", "Ti", "Ti", "Ti", "Ti", "Ti", "Ge", "Ge", "Ge", "Ge", "Ge", "Ge", "Ge", "Ge", "Ge", "Ge", "Ge", "Ge", "Ge", "Ge", "Ge", "Ge", "Ti", "Ti", "Ti", "Ti", "Ti", "Ti", "Ti", "Ti", "Ge", "Ge", "Ge", "Ge", "Ge", "Ge", "Ge", "Ge", "Ge", "Ge", "Ge", "Ge", "Ge", "Ge", "Ge", "Ge", "Ti", "Ti", "Ti", "Ti", "Ti", "Ti", "Ti", "Ti", "Ge", "Ge", "Ge", "Ge"], "cartesian_positions_angstrom": [[7.079, 10.0, -14.243], [3.063, 7.117, -14.236], [7.122, 4.13, -14.236], [3.159, 1.201, -14.199], [5.519, 8.014, -13.953], [1.688, 5.02, -13.784], [5.572, 2.062, -13.657], [1.672, 10.602, -13.626], [4.918, 5.165, -13.038], [4.778, 11.135, -12.796], [0.977, 2.334, -12.826], [7.216, 6.264, -12.692], [3.338, 3.214, -12.615], [3.381, 8.918, -12.485], [7.255, 0.237, -12.343], [0.957, 8.238, -11.935], [6.123, 9.166, -11.692], [2.5, 6.019, -11.614], [6.417, 3.336, -11.556], [2.441, 0.274, -11.619], [5.012, 6.953, -11.359], [0.132, 5.226, -10.538], [0.231, 10.155, -10.499], [4.07, 4.282, -10.465], [4.027, 1.919, -10.376], [0.025, 1.709, -10.281], [3.883, 10.085, -10.32], [3.819, 7.778, -9.429], [5.888, 5.54, -9.229], [1.94, 5.685, -9.008], [5.946, 9.747, -8.975], [1.948, 1.939, -8.908], [1.955, 9.885, -8.903], [5.936, 1.874, -8.804], [5.758, 7.668, -7.667], [1.914, 7.769, -7.633], [1.948, 3.869, -7.517], [5.857, 3.869, -7.508], [5.834, -0.058, -7.474], [1.949, 0.073, -7.436], [3.894, -0.001, -6.131], [3.904, 3.864, -6.175], [3.87, 7.742, -6.166], [0.011, 0.003, -6.119], [0.02, 3.871, -6.149], [-0.044, 7.731, -6.2], [3.869, 1.935, -4.788], [3.869, 5.804, -4.788], [3.869, 9.673, -4.788], [0.0, 1.935, -4.788], [0.0, 5.804, -4.788], [0.0, 9.673, -4.788], [5.804, 9.673, -3.42], [5.804, 1.935, -3.42], [5.804, 5.804, -3.42], [1.935, 9.673, -3.42], [1.935, 1.935, -3.42], [1.935, 5.804, -3.42], [5.804, 11.608, -2.052], [5.804, 3.869, -2.052], [5.804, 7.738, -2.052], [1.935, 11.608, -2.052], [1.935, 3.869, -2.052], [1.935, 7.738, -2.052], [0.0, 7.738, -0.684], [0.0, 0.0, -0.684], [0.0, 3.869, -0.684], [3.869, 7.738, -0.684], [3.869, 0.0, -0.684], [3.869, 3.869, -0.684], [0.0, 9.673, 0.684], [0.0, 1.935, 0.684], [0.0, 5.804, 0.684], [3.869, 9.673, 0.684], [3.869, 1.935, 0.684], [3.869, 5.804, 0.684], [1.935, 5.804, 2.052], [1.935, 9.673, 2.052], [1.935, 1.935, 2.052], [5.804, 5.804, 2.052], [5.804, 9.673, 2.052], [5.804, 1.935, 2.052], [1.935, 7.738, 3.42], [1.935, 11.608, 3.42], [1.935, 3.869, 3.42], [5.804, 7.738, 3.42], [5.804, 11.608, 3.42], [5.804, 3.869, 3.42], [3.869, 3.869, 4.788], [3.869, 7.738, 4.788], [3.869, 0.0, 4.788], [7.738, 3.869, 4.788], [7.738, 7.738, 4.788], [7.738, 0.0, 4.788], [3.842, 5.822, 6.134], [3.903, 9.668, 6.184], [3.839, 1.918, 6.144], [7.734, 5.813, 6.156], [7.746, 9.678, 6.169], [7.743, 1.914, 6.163], [5.778, 1.912, 7.488], [5.769, 5.815, 7.485], [1.932, 5.856, 7.525], [1.934, 1.856, 7.558], [1.946, 9.686, 7.535], [5.842, 9.689, 7.588], [1.904, 3.867, 8.792], [5.695, 3.866, 8.784], [5.796, 0.046, 8.921], [5.857, 7.698, 8.904], [1.913, 7.783, 8.983], [2.057, 11.542, 9.03], [7.671, 3.944, 10.048], [7.72, 0.154, 10.276], [3.768, 3.777, 10.199], [3.969, 7.641, 10.31], [7.665, 7.547, 10.449], [4.131, 11.457, 10.657], [1.868, 9.711, 10.998], [3.672, 5.671, 11.57], [7.284, 9.722, 11.541], [7.488, 2.22, 11.58], [3.694, 1.97, 11.737], [7.354, 5.466, 11.816], [3.07, 8.369, 12.554], [5.414, 3.755, 12.702], [1.568, 0.998, 12.66], [5.213, 9.491, 12.786], [1.572, 6.514, 12.932], [0.582, 3.776, 13.588], [4.437, 6.662, 13.728], [4.531, 0.821, 13.745], [0.666, 9.416, 13.768], [2.893, 10.562, 13.613], [6.794, 7.512, 13.882], [2.988, 4.487, 14.0], [6.845, 1.716, 14.024], [6.158, 10.615, 14.864], [2.256, 1.921, 14.918], [6.092, 4.844, 14.887], [2.24, 7.651, 15.125], [0.756, 11.445, 15.352], [4.628, 2.752, 15.413], [0.714, 5.619, 15.425], [4.604, 8.603, 15.44], [7.633, 2.795, 16.343], [3.795, 11.462, 16.293], [7.603, 8.587, 16.295], [3.763, 5.662, 16.313], [6.118, 0.815, 16.782], [2.217, 9.547, 16.807], [6.098, 6.626, 16.794], [2.246, 3.708, 16.807], [1.439, 6.704, 17.684], [5.311, 3.814, 17.682], [1.433, 0.918, 17.624], [5.305, 9.611, 17.702], [7.647, 4.737, 18.082], [3.802, 1.809, 18.038], [7.665, 10.531, 18.054], [3.781, 7.631, 18.069], [6.875, 1.901, 19.009], [2.996, 10.634, 18.998], [6.869, 7.702, 19.017], [3.008, 4.798, 19.021], [1.493, 2.77, 19.436], [5.359, 11.501, 19.429], [1.473, 8.617, 19.44], [5.348, 5.695, 19.455], [0.703, 11.602, 20.433], [4.578, 8.65, 20.391], [0.698, 5.794, 20.411], [4.565, 2.871, 20.404], [6.924, 9.596, 20.775], [3.036, 6.696, 20.784], [6.924, 3.806, 20.763], [3.065, 0.878, 20.788], [2.256, 3.916, 21.606], [6.126, 0.966, 21.652], [2.257, 9.659, 21.675], [6.122, 6.795, 21.668], [0.734, 1.97, 22.163], [4.583, 10.604, 22.037], [0.72, 7.717, 22.179], [4.575, 4.866, 22.166]]}}], "notes_on_the_results": {"notes": ["in cells 1 and 2 the two interfaces together are rich in the semiconductor's anions, as the search could choose among a face's endings and add atoms; a real contact with fewer to draw on could have another barrier", "in 1 of its 2 cells the two crystals have mixed, so the interface isn't abrupt: the barrier there is that of the mixed layer found, and not of the contact's own crystal and face, and the interface energy includes the heat of that reaction, as far as this thin cell and short search let it go", "the search could add or remove atoms at the chemical potentials given, as if from a reservoir, and the interface energy includes what that gained; had the two crystals been their only source, with pure elements left over, the same cells would give 1.90 J/m², or less if those elements reacted in turn"]}, "run_times": ["structure search with the learned potential PET-MAD, 2 runs (150 to 185 atoms): 783 to 1,065 s each on 16 vCPUs (AMD EPYC).", "r²SCAN relaxation in our DFT code, 2 runs (150 to 185 atoms): 82 to 235 s each on 16 vCPUs (AMD EPYC).", "r²SCAN single point in our DFT code (150 atoms): 1,287 s on 16 vCPUs (AMD EPYC).", "r²SCAN single point in our DFT code (185 atoms): 147 s on 16 vCPUs (AMD EPYC)."]}